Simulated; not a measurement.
{"formula": "Sr(NO3)2", "space_group": "Pa-3", "property": "point defect", "of": {"defect": "interstitial Sr"}, "method": {"name": "r²SCAN supercell at one k-point, searched from several starting structures in PBEsol, corrected for its size, and set against HSE06's band edges", "program": "VASP 6.6.1, with our DFT code for the band edges and the permittivity, and pydefect 0.10.1 for the correction"}, "notes": ["Charges from +2 to −2 were calculated, in a supercell of 72 atoms whose images lie 11.0 Å apart. There, at one mean-value k-point, away from Γ, VASP relaxed eleven defect structures with PBEsol, and then, with r²SCAN, the best at each charge that the defect held. A relaxation stops, often at its first step in the second functional, once it is predicted to gain under 4 meV more in the first or 8 meV in the second, and that gain is counted. One that runs out of steps may have up to 50 meV left. The size correction (after Kumagai and Oba) uses a static permittivity of 5.6.", "Each charge's spin was chosen at a k-point that splits degenerate levels, and in PBEsol unless another came close there, so a higher one may be the true one. Only its likeliest places were calculated, so a lower one may have been missed. Only the nearest neighbours are listed, so longer bonds may be left out.", "The remaining notes are on the crystal's structure and ground state.", "The gap in r²SCAN is typically 20 to 30% too narrow, by our tests."], "caution": "Some of these results are doubtful; see the notes after them.", "structure": {"cell": {"a": 7.767}, "sites": [["Sr", "4a", 0, 0, 0], ["N", "8c", 0.3412, 0.3412, 0.3412], ["O", "24d", 0.0273, 0.7296, 0.7806]], "relaxed_in": "r²SCAN", "starting_structure": "a measured one from the Crystallography Open Database"}, "values": {"stable_charges": null, "transition_levels": null, "formation_energy_with_fermi_level_at_valence_band_top_eV": null, "formation_energy_with_fermi_level_in_mid_gap_eV": null}, "ground_state": {"method": "r²SCAN", "program": "our DFT code", "energy_above_hull_meV_per_atom": 0, "magnetic_order": "none"}, "notes_on_the_results": {"notes": ["The band edges are HSE06's, by our DFT code, 5.9 eV apart. Aligned by the mean electrostatic potential, HSE06's valence-band top lies 0.93 eV below r²SCAN's, and its conduction-band bottom 0.58 eV above r²SCAN's, whose gap is 4.36 eV with the supercell's settings. Unless it is said below, a deep level stays put while those edges move, so its depth changes by that edge's shift.", "The defect's levels aren't settled, since at a charge of −1 and −2 the whole cell rearranged. Started from the same rearrangement, the perfect supercell gains nothing that matters in PBEsol, so the rearrangement is the defect's own, and reaches too far for this cell.", "The study goes on without counting those runs of the defect, so none of the numbers below is settled. That leaves no calculated state at a charge of −1 and −2, though one there may be stable. It may lie far lower, so any formation energy below may be far too high, and any charge beyond those that were calculated is a guess. As the Fermi level rises through the gap, the defect's charge goes from +2 to +1, then 0. (+2/+1) lies 2.95 eV above the valence-band top and 2.93 eV below the conduction-band bottom. (+1/0) lies 3.65 eV above the valence-band top and 2.23 eV below the conduction-band bottom.", "At a charge of +2, it has 10 O at 2.59 to 2.74 Å and 2 N at 2.67 Å, and 2 O atoms have moved 0.8 Å away from it. At a charge of +1, with one unpaired electron and 47% of the atoms' spin on one N, it has 11 O at 2.55 to 2.82 Å and 2 N at 2.57 to 2.76 Å. At a charge of 0, with two unpaired electrons and 48% of the atoms' spin on two N, it has 12 O at 2.66 to 2.79 Å and 2 N at 2.68 Å.", "Formation energy, not settled: 1.98 eV with the Fermi level in mid-gap (−3.90 eV at the valence-band top and 2.71 eV at the conduction-band bottom), with a chemical potential, counted from the element at 0 K, of −5.45 eV for Sr, in equilibrium with N₂ gas at 1000 K and 1 bar and solid SrO from the Materials Project. By these energies the crystal can't form from N₂ and O₂ at 1000 K and 1 bar (−1.03 eV for N and −1.10 eV for O), so the growth that needs the least of those gases is taken, whether or not it is the best. Where the energy is below zero, the defect would form until it had moved the Fermi level.", "At a charge of +1 the defect can capture a hole from the valence-band top, which frees 2.95 eV. Its luminescence isn't settled, since its levels aren't, so these numbers are only for information. The atoms then move, by 5.4 amu^½ Å in mass-weighted distance, and give 2.08 eV to phonons, so the emission peaks at 0.87 eV. Of that relaxation, 0.46 eV is the correction for the cell's size, mostly for the ions' polarisation beyond it. The motion and its forces are only those within the cell. By the forces that set off that motion, the phonons' mean energy is 81 meV, and so the Huang–Rhys factor is 26. That makes the band 0.97 eV wide at half its height in the cold, and 1.01 eV at 300 K. The two states' parabolas cross 0.09 eV up, which is the classical barrier to capture without light. Any error in HSE06's gap passes into these energies.", "At a charge of −2 at least one starting structure didn't settle, or rearranged the whole cell, and is left out.", "These further numbers aren't settled. States at a charge of −1 and −2 aren't counted, since the whole cell rearranged. If they are counted, then by r²SCAN's own states, at +2, +1, 0, −1 and −2, (0/−1) lies 1.20 eV below the conduction-band bottom, and (−1/−2) lies 0.67 eV below the conduction-band bottom."], "on_the_method": {"known_error": "This sort of defect wasn't checked systematically, but donors' levels deeper than 0.1 eV were 0.4 eV from measured ones on average, and anion vacancies' 0.6 eV; formation energies were 0.5 eV off for Schottky and Frenkel pairs, nearly all in halides, and a like calculation of neutral oxygen vacancies was 0.8 eV off."}}, "run_times": {"this_property": ["Our DFT code, r²SCAN single point (36 atoms, 3×3×3 k-mesh): 7 s on 4 vCPUs (Intel Xeon 6975P-C).", "Our DFT code, HSE06 single point (36 atoms, 3×3×3 k-mesh): 44 s on 16 vCPUs (AMD EPYC).", "Our DFT code, HSE06 single point with band energies (36 atoms, 3×3×3 k-mesh, bands at 1 k-point): 76 s on 16 vCPUs (AMD EPYC).", "Our DFT code, r²SCAN single point with band energies (36 atoms, 54 k-points, bands at 4 k-points): 16 s on 4 vCPUs (AMD EPYC).", "Our DFT code, r²SCAN DFPT Γ-point phonons, permittivity and Born charges with their ground state (36 atoms, 3×3×3 k-mesh, further k-points of its own for the field's response): 47 s on 16 vCPUs (AMD EPYC).", "pydefect, finite-size charge corrections, 14 runs: 2 to 3 s each on 4 vCPUs, summing to 33 s.", "Its runs, timed or not, include those on the perfect crystal, and any on an element, but not those behind its hull of competing phases."]}}